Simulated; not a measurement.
{"formula": "Pb4(BO3)2(SO4)", "space_group": "P2_1/c", "property": "relaxed structure and ground state", "method": {"name": "r²SCAN+D4", "program": "dft", "in_general": "The crystal is relaxed with density functional theory in a plane-wave PAW code, using r²SCAN+D4, with spin. That is r²SCAN, a meta-GGA functional, with the D4 correction for dispersion forces. DFT starts from a learned potential's guess (PET-MAD or PET-OMat) where that lies near the starting structure, and from the starting structure too where the guess goes far. A few collinear magnetic orders are tried wherever a moment survives, and the relaxation keeps the starting symmetry unless such an order lowers it. All this is at 0 K, for perfectly ordered crystals, without zero-point energy, spin–orbit coupling or a Hubbard U. D4 adds an attraction between pairs of atoms, whose strength goes by their elements, their numbers of neighbours and their estimated charges, and a term for triples. For many elements the pairs' strength can change abruptly with the number of neighbours, which put steps of up to 40 meV per atom in the energies of their measured crystals as we scaled the cells. Such steps turned up with Be, Na, Mg, K, Ca, Cr, Mn, Fe, Co, Ni, Rb, Sr, Tc, Ru, Pd, In, Sn, Cs, Ba, Eu, Re, Os, Tl and Pb, though seldom with some of them. Smaller ones, of up to about 7 meV per atom, also turned up with some of the other elements, most often Mo and W.", "caveats": ["Spin–orbit coupling, which is left out, may narrow this gap. In our tests on 186 insulators with lead, pooled over methods from PBE and r²SCAN to hybrids and G₀W₀, it took 0.3 eV off the gap in the median, and up to 1.4."]}, "notes": ["The dispersion term of r²SCAN+D4 can change abruptly with an atom's number of neighbours. As we scaled measured crystals' cells, this put steps of up to 13 meV per atom in the energies of some with Pb. We didn't check this crystal or its elements' references for such a step. One could make its cell and energy wrong."], "structure": {"cell": {"a": 6.965, "b": 15.837, "c": 9.599, "beta": 110.51}, "sites": [["Pb", "4e", 0.0014, 0.1776, 0.4242], ["Pb", "4e", 0.142, 0.0604, 0.7976], ["Pb", "4e", 0.3498, 0.071, 0.2034], ["Pb", "4e", 0.4446, 0.675, 0.9063], ["B", "4e", 0.204, 0.2469, 0.2273], ["B", "4e", 0.2642, 0.5034, 0.9997], ["S", "4e", 0.2868, 0.6338, 0.5106], ["O", "4e", 0.0566, 0.1986, 0.7394], ["O", "4e", 0.0871, 0.5982, 0.5004], ["O", "4e", 0.1788, 0.5066, 0.8459], ["O", "4e", 0.2295, 0.065, 0.5767], ["O", "4e", 0.2595, 0.2458, 0.1039], ["O", "4e", 0.2828, 0.185, 0.3357], ["O", "4e", 0.3009, 0.7247, 0.5548], ["O", "4e", 0.3162, 0.6271, 0.3654], ["O", "4e", 0.3856, 0.5697, 0.0726], ["O", "4e", 0.4534, 0.5888, 0.6284]], "relaxed_in": "r²SCAN+D4", "starting_structure": "a measured one from the Crystallography Open Database", "before_relaxation": {"space_group": "P2_1/c", "cell": {"a": 6.936, "b": 15.878, "c": 9.605, "beta": 110.77}, "sites": [["Pb", "4e", 0.0065, 0.1779, 0.4249], ["Pb", "4e", 0.1447, 0.0603, 0.7964], ["Pb", "4e", 0.3497, 0.0714, 0.2047], ["Pb", "4e", 0.4379, 0.6756, 0.9053], ["B", "4e", 0.2041, 0.2479, 0.2257], ["B", "4e", 0.263, 0.5039, 0.9989], ["S", "4e", 0.2847, 0.6338, 0.512], ["O", "4e", 0.0576, 0.1973, 0.7388], ["O", "4e", 0.0853, 0.5986, 0.4966], ["O", "4e", 0.1791, 0.5066, 0.8438], ["O", "4e", 0.2309, 0.0648, 0.5754], ["O", "4e", 0.2607, 0.2471, 0.1042], ["O", "4e", 0.2796, 0.1848, 0.3329], ["O", "4e", 0.2956, 0.7232, 0.5596], ["O", "4e", 0.3177, 0.631, 0.369], ["O", "4e", 0.3844, 0.5701, 0.0724], ["O", "4e", 0.4489, 0.589, 0.6284]]}}, "values": {"volume_Å3_per_atom": 14.59, "density_g_per_cm3": 6.98, "formation_energy_eV_per_atom": -1.841, "band_gap_eV": 3.45, "least_direct_gap_eV": 3.62, "magnetic_order": "none"}, "measured": ["Measured at 294 K: a = 6.936 Å, b = 15.878 Å, c = 9.605 Å and β = 110.77° (Ruan et al., Journal of Solid State Chemistry, 2018; COD 1561146). The relaxed volume is 0.3% larger. In the measured cell, the relaxed fractional coordinates put every atom within 0.08 Å of its measured place."], "notes_on_the_results": {"notes": ["Relaxed Pb₄(BO₃)₂(SO₄): space group P2_1/c, 68 atoms in the primitive cell, 14.59 Å³ per atom, 6.98 g/cm³", "Neighbours: Pb1 has 7 O at 2.35 to 2.99 Å [1 more O at 3.20 Å]. Pb2 has 5 O at 2.29 to 2.97 Å [2 more O at 3.19 to 3.28 Å]. Pb3 has 7 O (3 at 2.29 to 2.44 and 4 at 2.78 to 3.02 Å) [1 more O at 3.44 Å]. Pb4 has 6 O at 2.44 to 3.02 Å [3 more O at 3.18 to 3.26 Å]. B1 and B2 have 3 O at 1.37 to 1.39 Å. S has 4 O at 1.47 to 1.50 Å. O1 has 1 B at 1.38 Å and 3 Pb (1 at 2.29, 1 at 2.76 and 1 at 2.93 Å). O2 and O8 have 1 S at 1.47 to 1.48 Å and 2 Pb at 2.78 to 3.02 Å. O3 and O9 have 1 B at 1.38 to 1.39 Å and 2 Pb at 2.29 to 2.44 Å. O4 and O5 have 1 B at 1.37 to 1.38 Å and 3 Pb (2 at 2.35 to 2.49 and 1 at 2.82 to 2.92 Å). O6 has 1 B at 1.39 Å and 3 Pb (1 at 2.35, 1 at 2.40 and 1 at 2.54 Å). O7 has 1 S at 1.50 Å and 2 Pb at 2.56 and 2.68 Å. O10 has 1 S at 1.49 Å and 3 Pb (1 at 2.69, 1 at 2.79 and 1 at 3.02 Å). The shortest Pb–B distance is 2.94 Å and Pb–Pb 3.63 Å.", "Formation energy: −1.841 eV per atom, from fcc Pb (space group Fm-3m), α-rhombohedral B (space group R-3m), orthorhombic S₈ (space group Fddd) and O₂ molecules.", "Magnetism: no moments survive from a start with parallel spins.", "Band gap (r²SCAN+D4): 3.45 eV, indirect, from the zone-boundary point k = (0, 0.5, 0.5) to Γ. The least direct gap is 3.62 eV, at Γ. Spin–orbit coupling, which is left out, may narrow this gap. In our tests on 186 insulators with lead, pooled over methods from PBE and r²SCAN to hybrids and G₀W₀, it took 0.3 eV off the gap in the median, and up to 1.4. Here k is in the reciprocal axes of the conventional cell."]}, "run_times": {"this_calculation": ["The learned potential PET-MAD, first guess at the structure, which DFT may not use (68 atoms): 17 s on 4 vCPUs (Intel Xeon).", "r²SCAN+D4 single point, 2 runs (68 atoms): 37 s (12 k-points, spin-polarised) and 43 s (40 k-points) on 16 vCPUs.", "r²SCAN+D4 relaxation (68 atoms, 12 k-points, 12 steps): 2.5 min on 16 vCPUs (Intel Xeon).", "r²SCAN+D4 single point with band energies, 2 runs (68 atoms, 12 k-points): 33 s (bands at 25 k-points) and 59 s (bands at 49 k-points) on 16 vCPUs.", "Together these used 88 vCPU-minutes."]}}